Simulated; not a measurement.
{"formula": "Mg6IrCu5", "space_group": "Cmmm", "property": "Mössbauer parameters", "of": {"nucleus": "193Ir"}, "method": {"name": "r²SCAN", "program": "dft", "known_error": "These runs use's own PAW data, which differ from the ground state's."}, "notes": ["Spin–orbit coupling is left out, which can move the gradients at and beside Ir. In our tests it moved some heavy elements' by next to nothing, and Bi's in Bi₂Se₃ by over half.", "The line was fitted to shifts from −2.26 to +0.26 mm/s, so one outside that range may be further off."], "values": {"sites": {"Ir": {"isomer_shift_mm_per_s": 0.35, "quadrupole_splitting_mm_per_s": 0.59, "Vzz_1e21_V_per_m2": 3.83, "asymmetry": 0.01, "Vzz_axis": "along a"}}}, "structure": {"cell": {"a": 4.425, "b": 13.317, "c": 6.144}, "sites": [["Mg", "4k", 0, 0, 0.2493], ["Mg", "8n", 0, 0.3346, 0.2472], ["Ir", "2b", 0.5, 0, 0], ["Cu", "2c", 0.5, 0, 0.5], ["Cu", "4i", 0, 0.163, 0], ["Cu", "4j", 0, 0.1699, 0.5]], "relaxed_in": "r²SCAN", "starting_structure": "a calculated one from the Alexandria database"}, "ground_state": {"method": "r²SCAN", "program": "dft", "energy_above_hull_meV_per_atom": 83, "magnetic_order": "none"}, "notes_on_the_results": {"notes": ["The parameters are for atoms at rest. Velocities are for the γ ray of 73 keV. The splitting has the sign of eQVzz, for the ground level's tabulated quadrupole moment Q of +751 mb (Stone, IAEA, INDC(NDS)-0833, 2021).", "By Löwdin's projections in the DFT code, Ir's d orbitals hold 8.78 electrons, and dxy + dx²−y² − (dxz + dyz)/2 − dz² is −0.01, with z along the axis of Vzz. These counts move charge from anions to cations, so they compare only between sites with like neighbours, and to about 0.03 electron. A positive imbalance makes Vzz more positive, but uneven p orbitals, which aren't counted, often outweigh it.", "The isomer shift is against Ir metal, from the density at the nucleus by a straight line that is fitted to the measured shifts of 7 sites. So few sites make the known error itself unsure, and five of them are complex ions, which we calculated in salts of our own choice."]}, "run_times": {"this_property": ["r²SCAN single point with electric field gradients (12 atoms, 1,050 k-points): 2.8 min on 4 vCPUs (Intel Xeon).", "r²SCAN single point with electric field gradients on a coarser k-mesh as a check (12 atoms, 480 k-points): 82 s on 4 vCPUs (Intel Xeon).", "r²SCAN single point (12 atoms, 480 k-points): 1.8 min on 4 vCPUs (Intel Xeon).", "Together these used 24 vCPU-minutes."]}}